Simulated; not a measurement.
{"formula": "La2TaRh3As4", "space_group": "P-4m2", "property": "electric field gradients and quadrupole couplings", "method": {"name": "r²SCAN", "program": "dft", "known_error": "In our tests on 74 crystals, none a known magnet or with a U, 83 quadrupole couplings lay typically 10% from the measured ones, but small ones can be far off, and in four salts with nearly degenerate d orbitals Fe's Mössbauer splittings were mostly 1.6 to 3 times too large."}, "notes": ["The gradients are for atoms at rest. Vzz is the tensor's principal value of largest size. A coupling is the size of eQVzz/h, for the isotope's tabulated quadrupole moment Q (Stone, IAEA, INDC(NDS)-0833, 2021). A site's number counts its element's sites in the structure's order.", "Spin–orbit coupling is left out, which can move the gradients at and beside Ta. In our tests it moved some heavy elements' by next to nothing, and Bi's in Bi₂Se₃ by over half.", "The gradients are those of the magnetic state, whose order, uneven filling of the orbitals or slight distortion can give a site a gradient or an asymmetry that the structure's symmetry forbids. Where it makes a site's atoms differ, the largest is given. An NQR line leaves out the hyperfine field of that order, which would split it.", "The remaining notes are on the crystal's structure and ground state.", "The magnetic orders were compared without spin–orbit coupling, which is strong on Ta, and can change which is lowest.", "r²SCAN can give a metal moments that are too large, or that the real one lacks, and can choose the wrong order."], "caution": "Some of these results are doubtful; see the notes after them.", "structure": {"cell": {"a": 4.341, "c": 10.224}, "sites": [["La", "2g", 0, 0.5, 0.269], ["Ta", "1a", 0, 0, 0], ["Rh", "1b", 0.5, 0.5, 0], ["Rh", "2g", 0, 0.5, 0.6137], ["As", "1c", 0.5, 0.5, 0.5], ["As", "1d", 0, 0, 0.5], ["As", "2g", 0, 0.5, 0.8605]], "relaxed_in": "r²SCAN", "starting_structure": "a calculated one from the Alexandria database"}, "values": {"sites": {"La": {"Vzz_1e21_V_per_m2": -1.35, "asymmetry": 0.03, "isotope": "139La", "quadrupole_coupling_size_MHz": 6.74, "highest_NQR_line_MHz": 1.44}, "Ta": {"Vzz_1e21_V_per_m2": 6.2, "asymmetry": 0.0, "isotope": "181Ta", "quadrupole_coupling_size_MHz": 475, "highest_NQR_line_MHz": 102}, "Rh1": {"Vzz_1e21_V_per_m2": 3.49, "asymmetry": 0.0}, "Rh2": {"Vzz_1e21_V_per_m2": -2.76, "asymmetry": 0.55}, "As1": {"Vzz_1e21_V_per_m2": -8.6, "asymmetry": 0.0, "Vzz_axis": "along c", "isotope": "75As", "quadrupole_coupling_size_MHz": 64.7, "highest_NQR_line_MHz": 32.3}, "As2": {"Vzz_1e21_V_per_m2": -9.59, "asymmetry": 0.0, "Vzz_axis": "along c", "isotope": "75As", "quadrupole_coupling_size_MHz": 72.2, "highest_NQR_line_MHz": 36.1}, "As3": {"Vzz_1e21_V_per_m2": 7.11, "asymmetry": 0.85, "Vzz_axis": "at right angles to c", "isotope": "75As", "quadrupole_coupling_size_MHz": 53.5, "highest_NQR_line_MHz": 29.8}}}, "ground_state": {"method": "r²SCAN", "program": "dft", "energy_above_hull_meV_per_atom": 128, "magnetic_order": "ferromagnetic", "kind_of_order_is_decided_in_this_method": false}, "notes_on_the_results": {"notes": ["By Löwdin's projections, As1's p orbital along the axis of Vzz holds 1.26 electrons, and the two across it 1.11 each on average; As2's p orbital along the axis of Vzz holds 1.26 electrons, and the two across it 1.10 each on average; As3's p orbital along the axis of Vzz holds 1.21 electrons, and the two across it 1.25 each on average. These counts move charge from anions to cations, so they compare only between sites with like neighbours, and to about 0.03 electron. In our tests an imbalance of under 0.2 electron followed the gradient poorly.", "At La, Ta, Rh1 and Rh2, a coarser mesh of k-points may change the gradient by up to a quarter, or by 0.04 × 10²¹ V/m² where it is small.", "Where the asymmetry is near 1, Vzz's sign and axis say little.", "The remaining notes are on the crystal's structure and ground state.", "The magnetic order is undecided, since the lowest states are too close to rank with confidence."]}, "run_times": {"this_property": ["r²SCAN single point with electric field gradients, 2 runs (10 atoms, spin-polarised): 57 s (968 k-points) and 1.8 min (2,048 k-points) on 16 vCPUs.", "r²SCAN single point (10 atoms, 512 k-points, spin-polarised): 66 s on 16 vCPUs (Intel Xeon).", "Together these used 61 vCPU-minutes."]}}